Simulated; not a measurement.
{"formula": "Na2Mg2FeH8", "space_group": "Pbam", "property": "spin–orbit splittings at the band edges", "method": {"name": "r²SCAN with spin–orbit coupling", "program": "dft", "known_error": "In our tests on 11 semiconductors with no atom heavier than tellurium, r²SCAN's split-off energies were typically 5% under the measured ones (in Carrier and Wei, arXiv:cond-mat/0403409), while its gaps are usually too narrow, and its spin splittings have had only one test against measurement (Sakano et al., arXiv:1205.3005)."}, "notes": ["The bands, and so the gap, were made self-consistent with spin–orbit coupling, with no atom moved.", "The crystal has an inversion, which with time reversal keeps every level twofold, so no band's spins are split.", "Coordinates of k are in the reciprocal axes of the conventional cell.", "The remaining notes are on the crystal's structure and ground state.", "The gap in r²SCAN is typically 20 to 30% too narrow, by our tests."], "structure": {"cell": {"a": 5.243, "b": 10.894, "c": 4.435}, "sites": [["Na", "4g", 0.0007, 0.3598, 0], ["Mg", "4h", 0.0371, 0.129, 0.5], ["Fe", "2a", 0, 0, 0], ["H", "4g", 0.0336, 0.1454, 0], ["H", "4h", 0.1449, 0.7191, 0.5], ["H", "8i", 0.216, 0.9882, 0.2436]], "relaxed_in": "r²SCAN", "starting_structure": "a calculated one from the Materials Cloud three-dimensional crystals database, as copied in the data set Massive Atomic Diversity"}, "values": {"r²SCAN_gap_without_the_coupling_eV": 2.36, "r²SCAN_gap_with_the_coupling_eV": 2.35, "valence_top_at": "Γ", "conduction_bottom_at": "zone-boundary point k = (0.5, 0.5, 0.5)", "valence_spin_splitting_meV": 0, "valence_spin_splitting_coefficient_α_eV_Å": 0, "conduction_spin_splitting_meV": 0, "conduction_spin_splitting_coefficient_α_eV_Å": 0}, "ground_state": {"method": "r²SCAN", "program": "dft", "energy_above_hull_meV_per_atom": 0, "magnetic_order": "none"}, "notes_on_the_results": {"notes": ["Without the coupling, neither edge is a threefold level that lies clear of the other bands, so no split-off energy is given."]}, "run_times": {"this_property": ["r²SCAN+SOC single point with band energies (26 atoms, 48 k-points, with a search for the band edges over many further k-points): 12 s on 16 vCPUs (AMD EPYC)."]}}